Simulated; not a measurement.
{"formula": "Sc2GeTe4", "space_group": "C2/m", "property": "refractive index and optical absorption", "method": {"name": "r²SCAN+rVV10 by independent particles, moved to HSE06's gap, without excitons, local fields, phonons or spin–orbit coupling", "program": "dft", "known_error": "In our tests on 54 crystals with direct gaps over 1.2 eV, it missed the refractive index measured below the gap by 3% on average, while Abbe numbers were about a quarter too high, and absorption near the edge was often only half the measured."}, "notes": ["If p, d or f levels of Te form a band edge, spin–orbit coupling mixes them, which can brighten a weak or forbidden transition, though not one that parity forbids, and can shrink the spread between polarisations.", "The remaining notes are on the crystal's structure and ground state.", "With spin–orbit coupling a gap in r²SCAN+rVV10 is usually too narrow, so it needn't be nearer the real one than the gap without."], "caution": "Some of these results are doubtful; see the notes after them.", "values": {"refractive_index_at_long_wavelengths": 3.74, "electronic_permittivity": 14.0, "refractive_index_at_589_nm": 5.28, "refractive_index_at_589_nm_by_polarisation": {"perpendicular to the ab plane": 4.51, "along a": 5.5, "along b": 5.75}, "birefringence_at_long_wavelengths": 0.189, "birefringence_at_589_nm": 1.243, "abbe_number": null, "onset_of_direct_absorption_at_1_per_μm_eV": 1.27, "onset_above_band_gap_eV": 0.47, "onset_of_direct_absorption_at_10_per_μm_eV": 1.84, "direct_absorption_at_589_nm_per_μm": 42, "efficiency_of_an_ideal_solar_cell_0.5_μm_thick_by_direct_absorption_percent": 17.3}, "structure": {"cell": {"a": 15.413, "b": 4.14, "c": 7.206, "beta": 116.28}, "sites": [["Sc", "4i", 0.2593, 0, 0.278], ["Ge", "2a", 0, 0, 0], ["Te", "4i", 0.121, 0, 0.4558], ["Te", "4i", 0.3653, 0, 0.0246]], "relaxed_in": "r²SCAN+rVV10", "starting_structure": "a calculated one from the Alexandria database"}, "ground_state": {"method": "r²SCAN+rVV10", "program": "dft", "energy_above_hull_meV_per_atom": 52, "magnetic_order": "none"}, "notes_on_the_results": {"notes": ["Every transition is moved up by 0.37 eV, which makes the least direct gap 1.24 eV, as in HSE06. The band gap in HSE06 is 0.80 eV, and without phonons nothing is absorbed between the two.", "The transition across r²SCAN+rVV10's least direct gap, at Γ, is forbidden or nearly so: its Kane energy 2|p|²/m is under 0.01 eV. The first transition at that point whose mean Kane energy is 1 eV or more lies 1.01 eV higher.", "Some polarisation reaches 1 per μm at 1.24 eV, and at 1.54 eV all of them do, a spread of 0.30 eV.", "Up to 8 eV, the mean ε₂, smoothed, has a peak of 21 at 2.2 eV.", "Light of 589 nm lies above the direct gap, so the index there is the real part of a complex one, which we haven't tested and which can change fast with the wavelength. The mean index doesn't rise from 656 nm to 486, where it is 5.17 and 3.86, so it has no Abbe number.", "Sunlight (AM1.5G) offers 54.4 mA/cm² above the band gap of 0.80 eV, of which a film 500 nm thick on a mirror, with no reflection at its front, absorbs 36.9. With only the radiative loss of a perfect absorber with that gap, a film's efficiency would be 17.3%. That counts only direct absorption. With so indirect a gap a real film also absorbs with a phonon's help, as silicon does, and could be far more efficient.", "Spin–orbit coupling, which is left out, narrows the least direct gap by 0.21 eV, and may move the onsets by as much.", "The onsets share the error of HSE06's gap. In our tests on 27 semiconductors to which it gave under 1 eV, HSE06 missed the measured gap by 0.2 eV on average.", "The remaining notes are on the crystal's structure and ground state.", "In r²SCAN+rVV10, a gap as narrow as this crystal's is often half the real one, or less."]}, "run_times": {"this_property": ["HSE06 single point with band energies (7 atoms, 80 k-points, bands at 6 k-points): 80 s on 16 vCPUs (AMD EPYC).", "r²SCAN+rVV10 single point with independent-particle optics, 2 runs (7 atoms, 160 k-points): 20 s (1 k-point for the optics, 22 empty bands) and 6.3 min (47 empty bands) on 4 vCPUs (AMD EPYC).", "Together these used 48 vCPU-minutes."]}}